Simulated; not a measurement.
{"formula": "HfZrS6", "space_group": "Pm", "property": "Pockels effect", "method": {"name": "r²SCAN perturbation theory for χ⁽²⁾, the Raman tensors and the Born charges, and r²SCAN+rVV10 finite displacements for the vibrations at Γ, in a clamped cell at 0 K and at low optical frequency", "program": "The DFT code, with our own scripts for combining those by Veithen, Gonze and Ghosez's formula", "known_error": "In our tests on three crystals whose gaps in r²SCAN are under 1.5 eV, CdSe's r was 0.9 times the measured one, GaAs's 1.4 times, and CuCl's had the wrong sign."}, "notes": ["r is in Voigt's notation, with x along a, y along b and z normal to both. Symmetry gives the entries that aren't listed, and all change sign in the inverted crystal.", "Each largest value is over all polarisations of the light and directions of the field. The field's sense, which isn't given, is the one that makes r positive, and its parts' signs follow that.", "A field E changes the refractive index n by −n³rE/2.", "The electrons' and the ions' parts are given for the six largest entries only.", "The values leave out spin–orbit coupling.", "The remaining notes are on the crystal's structure and ground state.", "The gap in r²SCAN+rVV10 is typically 20 to 30% too narrow, by our tests."], "structure": {"cell": {"a": 5.125, "b": 3.616, "c": 9.001, "beta": 97.41}, "sites": [["Hf", "1a", 0, 0, 0], ["Zr", "1b", 0.4303, 0.5, 0.6905], ["S", "1a", 0.1865, 0, 0.516], ["S", "1a", 0.478, 0, 0.9007], ["S", "1a", 0.5898, 0, 0.5132], ["S", "1b", 0.2441, 0.5, 0.1722], ["S", "1b", 0.839, 0.5, 0.175], ["S", "1b", 0.9532, 0.5, 0.7931]], "relaxed_in": "r²SCAN+rVV10", "starting_structure": "a calculated one from the Materials Project"}, "values": {"largest_r_pm_per_V": 1.43, "largest_n3r_pm_per_V": 17.5, "largest_n3r_over_the_permittivity_along_the_field_pm_per_V": 2.97, "of_the_largest_r": {"light_polarised": "at θ = 3° from z and φ = 180° from x", "field": "at θ = 4° from z and φ = 180° from x", "electrons_part_pm_per_V": 1.22, "ions_part_pm_per_V": 0.21, "clamped_permittivity_along_the_field": 5.9, "vibrations_that_give_most": [{"frequency_cm-1": 261, "part_pm_per_V": 0.67, "kinetic_energy": "79% on S and 20% on Hf"}, {"frequency_cm-1": 283, "part_pm_per_V": -0.4, "kinetic_energy": "74% on S and 25% on Zr"}, {"frequency_cm-1": 138, "part_pm_per_V": -0.19, "kinetic_energy": "38% on S, 32% on Hf and 30% on Zr"}]}, "r_pm_per_V": {"r33": 1.42, "r42": -0.39, "r13": -0.1, "r31": -0.09, "r53": -0.08, "r11": 0.05, "r23": 0.05, "r51": 0.04, "r21": -0.01, "r62": 0.0}, "electrons_parts_pm_per_V": {"r33": 1.21, "r42": -0.05, "r13": -0.05, "r31": -0.09, "r53": -0.07, "r11": 0.03}, "ions_parts_pm_per_V": {"r33": 0.21, "r42": -0.33, "r13": -0.05, "r31": 0.0, "r53": -0.01, "r11": 0.03}, "refractive_indices_for_light_polarised": {"along z": 2.304, "along a": 2.699, "along b": 2.841}}, "ground_state": {"method": "r²SCAN+rVV10", "program": "dft", "energy_above_hull_meV_per_atom": 0, "magnetic_order": "none"}, "notes_on_the_results": {"notes": ["The electrons' response keeps r²SCAN's own gap, which is about 1.4 eV on its k-mesh, though a mesh can miss the band edges. The cell is clamped, as above its acoustic resonances, so the part that a piezoelectric strain adds is left out.", "The product n³r is largest for about the same light and field as r.", "The ratio of n³r to the clamped permittivity along the field is largest for about the same light and field as r."]}, "run_times": {"this_property": ["r²SCAN DFPT Raman tensors and χ⁽²⁾ with their ground state (8 atoms, 105 k-points, 540-point k-mesh for the density and further k-points of its own for the field's response): 4.2 min on 16 vCPUs (Intel Xeon).", "r²SCAN+rVV10 finite-difference Γ-point phonons with their ground state (8 atoms, 150 k-points): 2.1 min on 16 vCPUs (Intel Xeon).", "r²SCAN DFPT permittivity and Born charges with their ground state (8 atoms, 150 k-points, further k-points of its own for the field's response): 42 s on 16 vCPUs (AMD EPYC).", "Together these used 1.8 vCPU-hours."]}}